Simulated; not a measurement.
{"title": "On α-cristobalite SiO₂(101) with 4.9 F per nm², Zn(acac)₂ hands one acac to one Si atom, and leaves with one of the surface's halogen atoms", "sort": "barrier of a ligand exchange", "process": "A model of a step in thermal atomic layer etching. Materials and reagents are varied systematically, so this pair needn't be a known or workable etch.", "equation": "F* + Zn(acac)₂ → acac* + ZnF(acac)", "notation": "A star marks what is bound to the surface. Each gas is the one written molecule, though some would condense or form dimers, as those of Al and Ga do strongly. acac is acetylacetonate.", "surface": "α-cristobalite SiO₂(101) with 4.9 F per nm². The reacting atom is one of the top Si atoms, chosen for its bonds to F. It starts with 3 O and 1 F as neighbours, of which 1 F is terminal. Only paths that hand the ligand to that atom were searched.", "series": [{"series": "On fluorides and fluorinated surfaces, Zn(acac)₂ hands one acac to a metal atom, and leaves with one of the surface's halogen atoms", "what_changes": "the surface", "here": "α-cristobalite SiO₂(101) with 4.9 F per nm²"}, {"series": "On α-cristobalite SiO₂(101) with 4.9 F per nm², a reagent hands one acac to one Si atom, and leaves with one of the surface's halogen atoms", "what_changes": "the reagent", "here": "Zn(acac)₂"}], "method": {"slab": "The slab was cut from the bulk crystal, with two sheets of tetrahedra. Its lowest layers are held at the bulk's places, and their cut bonds are capped with H. Its top was annealed with the learned potential PET-MAD-S 1.6, and r²SCAN+rVV10 then chose among several forms. For this record DFT relaxed all but the 40 held atoms of the slab's 104 (Si₃₂H₈O₅₆F₈), in a periodic cell of 12.86 by 12.86 Å at 99° (1.63 nm²) that is 27.5 Å high.", "dft": "Plane-wave PAW DFT, with a cutoff of 570 eV (around which the plane waves fade out), the Γ point alone, Gaussian smearing of 0.02 eV and a dipole correction. Each gas is one molecule in a box, at the same cutoff. Structures were converged on r²SCAN+rVV10's own forces, to 0.03 eV/Å unless a doubt says otherwise, by our optimiser, in which a learned potential only chooses the next point. Each energy is then a single point with a search for lower electronic states, magnetic ones included. The values in HSE06-D3(BJ), rev-vdW-DF2, RPBE and ωB97M-V are such single points on r²SCAN+rVV10's structures, and not those methods' own minima or saddles. RPBE has no dispersion term, so can put a state that dispersion binds, as it does a large adsorbed molecule, far too high.", "search": "Paths were searched with the potential PET-MAD (PET-MAD-S 1.6, learned from r²SCAN without spin), with D3(BJ) added. From 4 choices of reacting atoms it relaxed 240 poses with the bonds half made, tried to climb from 48 of them to saddles, and drove the bonds from 30 other starts, and found 29 paths, repeats included. One of the lowest paths was then tried in the DFT run that was kept. A path, or another reaction altogether, may exist. Where a path's products lie above its saddle, it was ranked mostly by their energy in the potential.", "warnings": "The optimiser's points go through the program's interface for dynamics, which can warn of a trajectory's energy whenever the search jumps to an unrelated structure. A real change of electronic state at a given structure shows against its single point, and is then listed as a doubt."}, "known_errors": ["This sort missed our check against the temperatures at which chlorosilanes begin to exchange Cl for F on fluoride powders, which tests only an order. Over 14 cases, the path's highest point over the free reagent in r²SCAN+rVV10 put 16 of 22 like pairs (73%) in the measured order, where the mark was 75% and chance gives 50%. No other reagent or sort of surface was tested. Si(CH₃)₄, which doesn't react, lay above SiCl₄ on 5 of the 5 fluorides that have both values, where the mark was 5 of 6. No single step's measured barrier was found.", "A search with twice the effort and another seed led DFT to a highest saddle or a product over 0.1 eV lower in 8 of 28 repeated cases (by up to 1.19 eV), and to another sort of outcome in 3. On bare oxides alone, it found a lower one in 4 of 7. A finer k-mesh changed 14 cases' energies by 0.003 eV on average (0.4% of their mean size), and by at most 0.01.", "Molecules and crystals passed our check of the changes between like cases, against measured or tabulated enthalpies, which include the vibrations that these energies lack. r²SCAN+rVV10's mean errors, with their shares of the enthalpies' mean size, were 0.17 eV (5%) for 19 sublimations of halides, 0.10 eV (9%) for 13 gaseous dimers and adducts, 0.31 eV (33%) for 9 gas reactions that each exchange two to four F for Cl (half of it from InF₃ alone) and 0.33 eV (35%) for 4 reactions that form gaseous acetylacetonates. In the first two groups its values mostly lie above the enthalpies. On r²SCAN+rVV10's structures the four shares were 4, 8, 50 and 52% in HSE06-D3(BJ); 11, 10, 39 and 46% in rev-vdW-DF2; 43, 42, 41 and 53% in RPBE; 4, 5, 35 and 24% in ωB97M-V.", "Energies are electronic ones, extrapolated to no smearing, with no zero-point, thermal or entropy terms and no spin–orbit coupling. They hold for this slab and coverage, and the slab's size wasn't varied for this case.", "No deeper bound state was searched for in this case."], "reacting_bonds": {"where_the_product's_search_began": "Zn goes to a terminal F of the same Si atom", "bonds_to_form": ["O106–Si82", "Zn105–F102"], "bonds_to_break": ["Zn105–O106", "Zn105–O112"], "bonds_free_to_break_or_stay": ["F102–Si82"]}, "outcome": "No path for this step was found, so the barrier is unknown. The search ended thus: “The path has a hump, at which no saddle was found.” The product is the lowest that a separate search with the potential found, relaxed by DFT.", "values": [{"quantity": "barrier", "definition": "No path was found.", "eV": null}, {"quantity": "adsorption energy", "definition": "The energy of the adsorbed complex less that of the reactants apart. It's negative where the gas binds, before it reacts. Only places near the reacting sites were searched.", "eV": {"r²SCAN+rVV10": -0.6, "HSE06-D3(BJ)": -0.64, "rev-vdW-DF2": -0.46, "RPBE": 0.53, "ωB97M-V": -0.62}, "agreement": "The slab's 4 methods with dispersion agree on the sign, and span 0.18 eV, or 30% of r²SCAN+rVV10's value. RPBE, without dispersion, has the opposite sign to r²SCAN+rVV10."}, {"quantity": "reaction energy", "definition": "The energy of the products apart less that of the reactants apart. It's negative where the step releases energy.", "eV": {"r²SCAN+rVV10": 1.02, "HSE06-D3(BJ)": 0.94, "rev-vdW-DF2": 0.89, "RPBE": 1.42, "ωB97M-V": 0.9}, "agreement": "The slab's 4 methods with dispersion agree on the sign, and span 0.13 eV, or 13% of r²SCAN+rVV10's value. RPBE, without dispersion, has the same sign as r²SCAN+rVV10."}], "states": {"about": "All of these are r²SCAN+rVV10's, unless a key names another method. An atom's number is its place in the cell, and a bonded neighbour is any atom within about 1.3 times the sum of the covalent radii, which at a saddle can be a mere contact. Energies count from the surface before the step, with any arriving gas far away. Stiff vibrations are the harmonic ones above 1300 cm⁻¹, of the atoms around the reacting bonds alone. A slab's gap and edges are those of the whole thin slab at its k-points, surface states and underside included, so they aren't the material's own. Where a molecule has no bound empty level, its LUMO is a state of its box. The dipole is the whole cell's, and is positive where its positive end is on top.", "in_order": [{"state": "the surface before the step", "is": "a minimum", "lengths_Å": {"F102–Si82": 1.57}, "bonded_neighbours_Å": {"Si82": "F102 1.57, O86 1.61, O80 1.61, O58 1.62", "F102": "Si82 1.57"}, "bader_charges_e": {"Si82": 3.37, "F102": -0.86}, "gap_eV": {"r²SCAN+rVV10": 7.07, "HSE06-D3(BJ)": 8.23}, "band_edges_from_the_vacuum_eV": {"r²SCAN+rVV10": {"highest_filled": -9.39, "lowest_empty": -2.32}, "HSE06-D3(BJ)": {"highest_filled": -10.29, "lowest_empty": -2.06}}, "dipole_e_Å": -1.07}, {"state": "the arriving gas", "is": "a molecule of ZnC₁₀H₁₄O₄", "lengths_Å": {"Zn105–O106": 1.93, "Zn105–O112": 1.93}, "stiff_vibrations_per_cm": [1428, 1567], "bonded_neighbours_Å": {"Zn105": "O120 1.93, O106 1.93, O112 1.93, O126 1.93", "O106": "C107 1.27, Zn105 1.93", "O112": "C110 1.27, Zn105 1.93"}, "bader_charges_e": {"Zn105": 1.39, "O106": -1.23, "O112": -1.23}, "homo_lumo_gap_eV": {"r²SCAN+rVV10": 3.69, "HSE06-D3(BJ)": 4.59}}, {"state": "the adsorbed complex", "is": "a minimum off the path, the lowest that was found with the gas whole, which may lie at another site", "energy_eV": -0.6, "lengths_Å": {"Zn105–O106": 1.93, "Zn105–O112": 1.94, "Zn105–F100": 2.95, "O120–F102": 2.84}, "stiff_vibrations_per_cm": [1434, 1567], "bonded_neighbours_Å": {"F100": "Si76 1.57", "F102": "Si82 1.56", "Zn105": "O120 1.93, O106 1.93, O112 1.94, O126 1.94", "O106": "C107 1.27, Zn105 1.93", "O112": "C110 1.27, Zn105 1.94", "O120": "C121 1.27, Zn105 1.93"}, "bader_charges_e": {"F100": -0.87, "F102": -0.86, "Zn105": 1.4, "O106": -1.22, "O112": -1.22, "O120": -1.22, "sum over the atoms from the gas": 0.03}, "gap_eV": {"r²SCAN+rVV10": 3.64, "HSE06-D3(BJ)": 4.46}, "dipole_e_Å": -0.87}, {"state": "the surface after the step", "is": "a minimum", "lengths_Å": {"O106–Si82": 1.71}, "stiff_vibrations_per_cm": [1354, 1563], "bonded_neighbours_Å": {"Si82": "O80 1.64, O86 1.64, O58 1.70, O106 1.71, O112 1.90", "O106": "C107 1.32, Si82 1.71", "O112": "C110 1.27, Si82 1.90"}, "bader_charges_e": {"Si82": 3.37, "O106": -1.39, "O112": -1.3}, "gap_eV": {"r²SCAN+rVV10": 3.95, "HSE06-D3(BJ)": 4.84}, "band_edges_from_the_vacuum_eV": {"r²SCAN+rVV10": {"highest_filled": -6.84, "lowest_empty": -2.88}, "HSE06-D3(BJ)": {"highest_filled": -7.36, "lowest_empty": -2.53}}, "dipole_e_Å": 0.02, "other_bonds_since_the_reactants": "Si82–O112 formed"}, {"state": "the leaving gas", "is": "a molecule of ZnC₅H₇O₂F", "lengths_Å": {"Zn105–F102": 1.76}, "bonded_neighbours_Å": {"F102": "Zn105 1.76", "Zn105": "F102 1.76, O120 1.90, O126 1.90"}, "bader_charges_e": {"F102": -0.73, "Zn105": 1.37}, "homo_lumo_gap_eV": {"r²SCAN+rVV10": 3.91, "HSE06-D3(BJ)": 4.74}}]}, "structures": {"about": "Positions in Å of the reacting groups and the atoms that hold them, with the vacuum along +z. The minima and saddles are r²SCAN+rVV10's. The slab is periodic in its plane, so two bonded atoms may be printed a cell apart.", "the surface before the step": "O58 3.66 1.54 11.73; O80 2.19 3.58 12.39; Si82 3.50 2.74 12.79; O86 4.80 3.69 12.83; F102 3.30 2.15 14.23", "the surface after the step": "O58 3.69 1.61 11.79; O80 2.22 3.54 12.37; Si82 3.54 2.80 13.00; O86 5.04 3.43 12.79; O106 3.21 1.60 14.16; C107 2.50 1.66 15.27; C108 2.10 0.34 15.80; C109 2.19 2.84 15.89; C110 2.73 4.06 15.42; C111 2.53 5.34 16.16; O112 3.41 4.11 14.36; H113 2.99 -0.27 15.99; H114 1.52 -0.19 15.04; H115 1.51 0.43 16.71; H116 1.60 2.83 16.80; H117 2.25 5.18 17.20; H118 1.72 5.88 15.66; H119 3.43 5.95 16.08"}, "run_times": ["search for a molecule's low forms with the learned potential OrbMol-v2, 2 runs (16 to 29 atoms): 131 to 490 s each on 8 vCPUs (AMD EPYC).", "search for the step's paths with the learned potential PET-MAD and D3(BJ), 2 runs (133 atoms): 3,622 to 5,078 s each on 16 vCPUs (AMD EPYC, Intel Xeon).", "r²SCAN+rVV10 relaxation, with the learned potential PET-MAD choosing the steps, 11 runs (104 to 133 atoms): 38 to 250 s each on 16 vCPUs (AMD EPYC, Intel Xeon).", "r²SCAN+rVV10 single point, with a search for lower electronic states, 11 runs (104 to 133 atoms): 66 to 194 s each on 16 vCPUs (AMD EPYC, Intel Xeon, Intel Xeon 6975P-C, Intel Xeon Platinum 8259CL).", "r²SCAN+rVV10 relaxation of a molecule in the DFT code, with the learned potential PET-MAD choosing the steps (29 atoms): 57 s on 16 vCPUs (Intel Xeon).", "r²SCAN+rVV10 single point of a molecule in the DFT code, with a search for lower electronic states, 3 runs (16 to 29 atoms): 31 to 149 s each on 16 vCPUs (AMD EPYC, Intel Xeon).", "r²SCAN+rVV10 search for saddles and their ends in the DFT code, with the learned potential PET-MAD choosing the steps, 2 runs (133 atoms): 1,765 to 1,970 s each on 16 vCPUs (AMD EPYC).", "search for the lowest product with the learned potential PET-MAD and D3(BJ) (133 atoms): 447 s on 16 vCPUs (AMD EPYC).", "r²SCAN+rVV10 relaxation of a molecule in the DFT code, with the learned potential PET-MAD choosing the steps, 2 runs (16 atoms): 69 to 117 s each on 8 vCPUs (Intel Xeon).", "r²SCAN+rVV10 single point of a molecule in the DFT code, with a search for lower electronic states, 2 runs (16 atoms): 60 s each on 8 vCPUs (AMD EPYC 9755).", "rev-vdW-DF2 single point of a molecule in the DFT code, with a search for lower electronic states, 3 runs (16 to 29 atoms): 24 to 41 s each on 16 vCPUs (AMD EPYC, Intel Xeon 6975P-C).", "RPBE single point of a molecule in the DFT code, with a search for lower electronic states, 3 runs (16 to 29 atoms): 15 to 17 s each on 16 vCPUs (AMD EPYC).", "HSE06-D3(BJ) single point of a molecule in the DFT code, with a search for lower electronic states, 2 runs (16 to 29 atoms): 12 to 15 s each on one H100.", "ωB97M-V single point of a molecule in the DFT code, with a search for lower electronic states, 2 runs (16 to 29 atoms): 20 to 21 s each on one H100.", "rev-vdW-DF2 single point of a molecule in the DFT code, with a search for lower electronic states (16 atoms): 79 s on 8 vCPUs (Intel Xeon).", "RPBE single point of a molecule in the DFT code, with a search for lower electronic states (16 atoms): 25 s on 8 vCPUs (AMD EPYC 9755).", "rev-vdW-DF2 single point, with a search for lower electronic states, 5 runs (104 to 133 atoms): 32 to 89 s each on 16 vCPUs (AMD EPYC, AMD EPYC 9755).", "RPBE single point, with a search for lower electronic states, 5 runs (104 to 133 atoms): 24 to 65 s each on 16 vCPUs (AMD EPYC, AMD EPYC 9755, Intel Xeon).", "HSE06-D3(BJ) single point, with a search for lower electronic states (104 atoms): 127 s on 16 vCPUs (AMD EPYC).", "ωB97M-V single point, with a search for lower electronic states (104 atoms): 360 s on 16 vCPUs (AMD EPYC).", "HSE06-D3(BJ) single point, with a search for lower electronic states, 3 runs (117 to 133 atoms): 14 to 17 s each on one H100.", "ωB97M-V single point, with a search for lower electronic states, 3 runs (117 to 133 atoms): 35 to 39 s each on one H100.", "r²SCAN+rVV10 force constants by finite differences in the DFT code, 5 runs (29 to 133 atoms): 190 to 1,332 s each on 16 vCPUs (AMD EPYC, AMD EPYC 9755).", "r²SCAN+rVV10 force constants by finite differences in the DFT code (16 atoms): 184 s on 8 vCPUs (AMD EPYC 9755).", "search for low forms with the learned potential PET-MAD and D3(BJ) (117 atoms): 1,811 s on 16 vCPUs (AMD EPYC).", "HSE06-D3(BJ) single point, with a search for lower electronic states (117 atoms): 23 s on one H200.", "ωB97M-V single point, with a search for lower electronic states (117 atoms): 45 s on one H200.", "r²SCAN+rVV10 relaxation of a molecule in the DFT code, with the learned potential OrbMol-v2 choosing the steps, 2 runs (16 to 29 atoms): 26 to 203 s each on 16 vCPUs (AMD EPYC).", "HSE06-D3(BJ) single point of a molecule in the DFT code, with a search for lower electronic states, 2 runs (16 to 29 atoms): 13 to 16 s each on one H200.", "ωB97M-V single point of a molecule in the DFT code, with a search for lower electronic states, 2 runs (16 to 29 atoms): 20 to 28 s each on one H200."]}